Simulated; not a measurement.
{"formula": "SrPuCl6", "space_group": "R-3", "property": "magnetic ground state among collinear orders", "method": {"name": "r²SCAN+rVV10", "program": "dft", "known_error": "On compounds of Ce, Yb and the actinides in our tests, it told rightly whether a magnet has a net moment or is an antiferromagnet in 29 of 41, and gave moments to 30 of 43 that have no magnetic order."}, "notes": ["The moments are spins alone, and a site's is that within a sphere whose radius is about 0.4 of its atom's shortest bond.", "The values with spin–orbit coupling rest on a further run, with no atom moved and the spins started along c. All the others leave it out. A small change in an actinide's spin doesn't show that the coupling matters little.", "A partly filled 5f shell has several states in r²SCAN, and a calculation can end in one that is up to 0.1 eV per atom above the lowest, with another gap and another ranking of the magnetic orders.", "The moments on plutonium are the spins alone, without the orbital moment, which opposes the spin and is usually as large or larger. The real moments on plutonium, and their order, may be quite different, or they may vanish.", "r²SCAN puts the filled 5f levels of plutonium too high and the empty ones too low, so the real gap may be much wider than r²SCAN's, as it was by 1.5 to 2 eV in our tests of three dioxides."], "caution": "Some of these results are doubtful; see the notes after them.", "values": {"magnetic_order": "ferromagnetic", "kind_of_order_is_decided_in_this_method": false, "net_moment_μB_per_formula_unit": 4.0, "magnetisation_T": 0.2, "site_moments_μB": {"Pu": 3.86}, "with_spin_orbit": {"sizes_of_spin_moments_μB": {"Pu": 3.67}, "net_spin_moment_μB_per_formula_unit": 3.84}, "without_it_on_the_same_k_points": {"sizes_of_spin_moments_μB": {"Pu": 3.86}, "net_spin_moment_μB_per_formula_unit": 4.0}, "list_of_orders": [{"order": "parallel spins", "energy_meV_per_magnetic_atom": 0}, {"order": "spins opposed in 2/3 of the Pu–Pu pairs at 6.56 Å and 1/3 at 7.44 Å", "energy_meV_per_magnetic_atom": 0.3}, {"order": "spins opposed in 2/3 of the Pu–Pu pairs at 6.56 Å and 2/3 at 7.44 Å", "energy_meV_per_magnetic_atom": 0.4}, {"order": "spins opposed in none of the Pu–Pu pairs at 6.56 Å and all at 7.44 Å", "energy_meV_per_magnetic_atom": 0.4}]}, "structure": {"cell": {"a": 6.558, "c": 19.209}, "sites": [["Sr", "3a", 0, 0, 0], ["Pu", "3b", 0, 0, 0.5], ["Cl", "18f", 0.0284, 0.3323, 0.4195]], "relaxed_in": "r²SCAN+rVV10", "starting_structure": "a calculated one from the Open Quantum Materials Database"}, "ground_state": {"method": "r²SCAN+rVV10", "program": "dft", "energy_above_hull_meV_per_atom": 42}, "notes_on_the_results": {"notes": ["By their coarse meshes of k-points, the list's energies can be several meV off.", "The lowest orders that were compared lie within 1 meV per magnetic atom of each other, so in this method the crystal would order only below about 10 K, if at all, unless other pairs of spins couple more strongly.", "The magnetic order is undecided, since the lowest states are too close to rank with confidence. One of them has opposed spins and no net moment, and the values are for another.", "This is the lowest state found from four collinear starts. The list's distances and energies, per Pu, are from rougher runs with fewer k-points, on the structure relaxed from parallel spins. With the full k-points, and relaxed only where that promised a gain, the best other state lies 0.3 meV per Pu higher. The gap depends on the order: in r²SCAN+rVV10 and on the same k-points, another state, with opposed spins and no net moment, has a gap that is 0.07 eV wider. In the rougher runs, an opposed order at +0.4 meV per Pu has a gap in r²SCAN+rVV10 that is 0.16 eV wider than parallel spins'."]}}